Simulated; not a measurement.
{"formula": "Ba2Pt3AgGa4", "space_group": "P-4m2", "property": "optical response and colour of a metal", "method": {"name": "r²SCAN", "program": "dft", "known_error": "In our tests on 21 metals, its reflectance near 633 nm missed the measured one by 4 percentage points in the median, but by 19 to 28 in copper, TiN and AuAl₂, and in an earlier test by 38 in VN."}, "notes": ["The spectrum is that of independent particles, without local fields or spin–orbit coupling. The free electrons' damping isn't calculated, but taken as 0.1 eV. The transitions between bands are smeared by 0.1 eV, and their lifetimes, which would smooth peaks and dips, are left out.", "A reflectance is a flat surface's at normal incidence, and the colour is that of its mirror reflection in daylight. They and ε are means over polarisations. The film is free-standing and has that mean ε, and the sunlight is AM1.5G. The sphere is far smaller than the wavelength, and a value for a range is a mean over photon energy.", "The lowest plasmon is taken as the first energy at which ε₁ rises through zero with an ε₂ under 2, or under 5 if that zero is sharp. The strongest peak of energy loss can lie far higher. Over 8 eV ε₁ often grazes zero, so the plasmon can be many eV wide, and another zero could have counted. Its energy hasn't been tested against measurement."], "structure": {"cell": {"a": 4.556, "c": 10.346}, "sites": [["Ba", "2g", 0, 0.5, 0.2504], ["Pt", "1a", 0, 0, 0], ["Pt", "2g", 0, 0.5, 0.6218], ["Ag", "1b", 0.5, 0.5, 0], ["Ga", "1c", 0.5, 0.5, 0.5], ["Ga", "1d", 0, 0, 0.5], ["Ga", "2g", 0, 0.5, 0.8766]], "relaxed_in": "r²SCAN", "starting_structure": "a calculated one from the Alexandria database"}, "values": {"unscreened_plasma_energy_of_free_electrons_eV": 3.99, "least_unscreened_plasma_energy_over_polarisations_eV": 2.61, "polarisation_of_plasmon_and_onset": "across c", "lowest_plasmon_eV": 11.62, "interband_onset_eV": null, "reflectance_percent": {"450 nm": 51, "550 nm": 61, "633 nm": 62, "650 nm": 62}, "permittivity_at_633_nm": {"ε1": -7.7, "ε2": 16}, "interband_ε2": {"0.5 eV": 80, "0.75 eV": 51, "1 eV": 32, "1.25 eV": 25, "1.5 eV": 22, "2 eV": 16, "3 eV": 7.5, "5 eV": 5.5}, "plasmonic_quality_−ε1/ε2_at_633_nm": 0.47, "colour_CIELAB": {"L*": 82, "a*": -5, "b*": 8, "C*": 10}, "sunlight_absorbed_by_an_opaque_piece_percent": 36, "daylight_through_a_10_nm_film_percent": 30, "width_of_hyperbolic_range_eV": 0.0, "absorption_of_a_small_sphere_in_water_um2_per_um3": {"400 to 700 nm": 26, "700 to 1350 nm": 5.5}, "mean_interband_ε2_from_800_to_2500_nm": 39}, "ground_state": {"method": "r²SCAN", "program": "dft", "energy_above_hull_meV_per_atom": 39, "magnetic_order": "none"}, "notes_on_the_results": {"notes": ["The free electrons' plasma energy is 3.99 eV (4.5 across c and 2.6 along c). The plasmon is given for light polarised across c, where the crystal conducts best. That polarisation's ε₁ first rises through zero at 4.29 eV, but with an ε₂ of 5.4 that is too damped to count as a plasmon. The lowest zero that is sharp, or has little loss, is the plasmon at 11.62 eV.", "For light polarised across c, the ε₂ of the transitions between bands is already over 1 at 0.3 eV, the lowest energy that is looked at, so no onset is given. A clear window, in which it stays under 1 just above the plasmon, is looked for only where the plasmon lies under 5 eV.", "At 633 nm, depending on the polarisation, it reflects 60% across c and 64% along c, a contrast of 4 points.", "The absorption of a small sphere of it in water has no strong, clear peak between 0.5 and 5 eV, but rises to 73 μm² per μm³ by 5 eV. The sphere's plasmon needs ε₁ near −3.5 and a small ε₂.", "From 4.70 eV to 5.92 eV, ε₁ is negative for one polarisation and positive for another, and that is the widest of several such stretches. But to count as hyperbolic it has to be larger in size than ε₂ in both, and no such range is 0.05 eV wide. Within that stretch it comes nearest at 5.60 eV, where ε is 0.24 + 5.2i across c and −0.22 + 4.8i along c."]}, "run_times": {"this_property": ["r²SCAN single point with independent-particle optics (10 atoms, 294 k-points, 147-point k-mesh for the optics, 164 bands, k·p interpolation between the k-points): 97 s on 4 vCPUs (AMD EPYC)."]}}